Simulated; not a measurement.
{"formula": "C12H10CdN6O3", "space_group": "P-1", "property": "effective masses", "method": {"name": "r²SCAN+rVV10 without spin–orbit coupling or phonons, as the bare bands' conductivity masses, averaged over each edge's carriers at 300 K", "program": "The DFT code and BoltzTraP2 26.3.1"}, "notes": ["A carrier's mass is the harmonic mean over directions.", "The distance to the next band is the least at one k-point, among the states within 0.1 eV of the edge.", "A density-of-states mass gives the effective density of states at 300 K, and can lie under the conductivity mass where a band isn't parabolic.", "Values are capped at 50 mₑ. A heavier mass is only rough, and the interpolation's noise can make it far too light.", "Coordinates of k are in the reciprocal axes of the conventional cell.", "The remaining notes are on the crystal's structure and ground state.", "In a crystal of molecules, the gap in r²SCAN+rVV10 was typically 35 to 45% narrower than by G₀W₀ in our tests."], "caution": "Some of these results are doubtful; see the notes after them.", "structure": {"cell": {"a": 7.442, "b": 9.552, "c": 9.605, "alpha": 76.76, "beta": 90.02, "gamma": 74.07}, "sites": [["Cd", "2i", 0.0953, 0.267, 0.1304], ["C", "2i", 0.0361, 0.2064, 0.6096], ["C", "2i", 0.0748, 0.1931, 0.4703], ["C", "2i", 0.1002, 0.6691, 0.3712], ["C", "2i", 0.1482, 0.5815, 0.6253], ["C", "2i", 0.1966, 0.5622, 0.49], ["C", "2i", 0.2153, 0.0606, 0.4426], ["C", "2i", 0.2547, 0.8268, 0.9502], ["C", "2i", 0.2908, 0.6673, 0.0303], ["C", "2i", 0.2951, 0.9337, 0.552], ["C", "2i", 0.3858, 0.9495, 0.2756], ["C", "2i", 0.4254, 0.8127, 0.5195], ["C", "2i", 0.471, 0.82, 0.3784], ["O", "2i", 0.1001, 0.8865, 0.8784], ["O", "2i", 0.259, 0.1945, 0.9409], ["O", "2i", 0.3785, 0.8914, 0.9597], ["N", "2i", 0.0146, 0.7, 0.6443], ["N", "2i", 0.1728, 0.5881, 0.0146], ["N", "2i", 0.2426, 0.4556, 0.1049], ["N", "2i", 0.2626, 0.0667, 0.3071], ["N", "2i", 0.3975, 0.4543, 0.1731], ["N", "2i", 0.4309, 0.5866, 0.1279], ["H", "2i", 0.1088, 0.1211, 0.702], ["H", "2i", 0.1303, 0.6568, 0.2639], ["H", "2i", 0.2184, 0.5005, 0.722], ["H", "2i", 0.2547, 0.928, 0.661], ["H", "2i", 0.2754, 0.0892, 0.9386], ["H", "2i", 0.3061, 0.4654, 0.4774], ["H", "2i", 0.3886, 0.1941, 0.9624], ["H", "2i", 0.4168, 0.9606, 0.1645], ["H", "2i", 0.4311, 0.2712, 0.6549], ["H", "2i", 0.4879, 0.7149, 0.6055]], "relaxed_in": "r²SCAN+rVV10", "starting_structure": "a measured one from the Crystallography Open Database"}, "values": {"electron_mass_mₑ": 7.2, "electron_masses_by_direction_mₑ": {"at 19° from [1−10]": 3.8, "at 4° from [110]": 6.4, "normal to the ab plane": "over 50"}, "electron_density_of_states_mass_mₑ": 7.0, "effective_density_of_conduction_states_at_300_K_per_cm3": 4.7e+20, "conduction_bottom_at": "zone-boundary point k = (0.5, 0, 0)", "distance_to_the_next_conduction_band_eV": 0.01, "hole_mass_mₑ": 16, "hole_masses_by_direction_mₑ": {"along a": 9.3, "at 13° from [01−1]": 18, "at 12° from [011]": 39}, "hole_density_of_states_mass_mₑ": 12, "effective_density_of_valence_states_at_300_K_per_cm3": 1e+21, "valence_top_at": "Γ", "distance_to_the_next_valence_band_eV": 0.0}, "ground_state": {"method": "r²SCAN+rVV10", "program": "dft", "energy_above_hull_meV_per_atom": 211, "magnetic_order": "none"}, "notes_on_the_results": {"notes": ["Electrons, whose edge lies at the zone-boundary point k = (0.5, 0, 0): 3.84 mₑ at 19° from [1−10], 6.36 at 4° from [110] and 980 normal to the ab plane, with a harmonic mean of 7.16. Their density-of-states mass, with all bands and valleys, is 7.03 mₑ. At the edge's own wavevector, the next band lies 0.21 eV higher. Among the states within 0.1 eV of the edge, that vertical distance falls to about 0.01 eV.", "HSE06 puts the valence top at zone-boundary point k = (0, 0.5, 0), so the holes' masses may differ from these."], "on_the_method": {"known_error": "We have no test on crystals of molecules or on bands as narrow as its electrons' and holes', whose masses depend strongly on the functional, and whose real carriers often hop as small polarons."}}, "run_times": {"this_property": ["r²SCAN+rVV10 single point with band energies, 6 runs (64 atoms, 18 k-points): from 25 s (bands at 1 k-point) to 1.9 min (bands at 320 k-points) on 16 vCPUs, summing to 6.8 min.", "BoltzTraP2, band interpolation and Boltzmann transport (64 atoms, 9 bands, 472 irreducible k-points): 7 s on 4 vCPUs (AMD EPYC).", "Together these used 1.8 vCPU-hours."]}}